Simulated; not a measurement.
{"formula": "K2Zn(NH2)4", "space_group": "P-1", "property": "band gap under pressure", "method": {"name": "r²SCAN, from cells of slightly less and more volume with the shape and atoms relaxed, at 0 K", "program": "dft", "known_error": "In our tests of r²SCAN on nine mostly stiff crystals without moments, the gap's dE/d ln V was on average 1.0 eV from the measured one and its dE/dP 7 meV per GPa, though a soft crystal's error per GPa can be many times that."}, "notes": ["The remaining notes are on the crystal's structure and ground state.", "The gap in r²SCAN is typically 20 to 30% too narrow, by our tests."], "values": {"gap_slope_with_pressure_meV_per_GPa": 138, "gap_slope_with_log_volume_eV": -2.36, "least_direct_gap_slope_with_log_volume_eV": -2.36, "hydrostatic_bulk_modulus_GPa": 17.1}, "structure": {"cell": {"a": 6.688, "b": 7.427, "c": 7.888, "alpha": 72.67, "beta": 84.77, "gamma": 63.98}, "sites": [["K", "2i", 0.2036, 0.0639, 0.3203], ["K", "2i", 0.2499, 0.0026, 0.8654], ["Zn", "2i", 0.2845, 0.6003, 0.2306], ["N", "2i", 0.0744, 0.7262, 0.415], ["N", "2i", 0.0986, 0.694, 0.0024], ["N", "2i", 0.4601, 0.2812, 0.3323], ["N", "2i", 0.5039, 0.7343, 0.1812], ["H", "2i", 0.0311, 0.344, 0.5549], ["H", "2i", -0.0027, 0.6196, 0.0349], ["H", "2i", 0.1784, 0.6537, 0.5262], ["H", "2i", 0.2086, 0.6141, 0.9226], ["H", "2i", 0.3886, 0.3484, 0.7098], ["H", "2i", 0.3843, 0.7308, 0.6517], ["H", "2i", 0.4115, 0.2531, 0.4604], ["H", "2i", 0.3995, 0.317, 0.9179]], "relaxed_in": "r²SCAN", "starting_structure": "a calculated one from the Materials Project"}, "ground_state": {"method": "r²SCAN", "program": "dft", "energy_above_hull_meV_per_atom": 0, "band_gap_eV": 2.54, "magnetic_order": "none"}, "notes_on_the_results": {"notes": ["With 2% less and more volume (steps of 0.02 in ln V), and the shape and atoms relaxed, the pressure changes by +0.36 and −0.32 GPa, which is a bulk modulus of 17.1 GPa. Each 1% of volume changes a by 0.31%, b by 0.15% and c by 0.51%, and the angles too.", "The r²SCAN gap changes by +48 meV when squeezed and by −46 meV when stretched, so dE/d ln V is −2.36 eV and dE/dP is 137.9 meV per GPa.", "The gap stays direct, so the least direct gap has nearly the same slope."]}, "run_times": {"this_property": ["r²SCAN relaxation in a fixed cell, 11 runs (30 atoms, 120 k-points): from 16 s (2 steps) to 39 s (5 steps) on 16 vCPUs (AMD EPYC), summing to 5.2 min.", "r²SCAN single point with band energies, 3 runs (30 atoms, 36 k-points, bands at 36 k-points): 8 to 13 s each on 16 vCPUs (AMD EPYC), summing to 30 s.", "Together these used 91 vCPU-minutes."]}}